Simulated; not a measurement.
{"conductor": "Ru (hcp)", "space_group": "P6_3/mmc (194)", "shape": "a free-standing wire along [2-1-10]", "atoms_in_the_bare_cut's_repeat": "Ru3", "nominal_diameter_nm_at_r²SCAN's_lattice": 0.44, "series": ["The wires of Ru (hcp) along [2-1-10]"], "about": "The ballistic conductance counts the channels that are open along the current, with the atoms at rest. It's the most that this perfect periodic structure could pass, with ideal contacts, and isn't a resistivity: a real line conducts far less once it's longer than a mean free path, and roughness can scatter its surface's states most.", "method": "Plane-wave PAW DFT in VASP, in r²SCAN, PBEsol and RPBE, at 450 eV, with the datasets Ru_pv, about 11 Å of vacuum and no dipole correction. The structure is r²SCAN's, and in PBEsol and RPBE it's scaled evenly to that method's own bulk volume, without being relaxed again. The self-consistent run, which gives the work function, has a Gaussian smearing of 0.06 eV, and k-points that span 60 Å or more. In its fixed potential we took the bands and their slopes at 93 k-points in r²SCAN, on a mesh that is 4 times as fine near the Fermi level. Our own script then continued each level linearly across its cell of that mesh, found the chemical potential at 300 K, and averaged the number of open channels over the electrons' energies. The bulk's values are calculated likewise, along the same direction. The nominal diameter and cross-section are those of a cylinder that holds the conductor's atoms at the bulk's mean volume for an atom. The excess energy is at 0 K, over as much of the bulk crystal as its atoms make. 1 fΩ m² is 10⁻¹⁵ Ω m², and one quantum is 77.5 µS.", "structure_found_by": "Of the round cuts of about this diameter through the crystal, we took the one that breaks the fewest bonds for its girth, by a count of bonds and not by DFT. It keeps r²SCAN's bulk lattice along its axis, in the shortest repeat. PBEsol relaxed all its atoms, both as cut and from a shaken start with no symmetry. The shaken one ended no lower, to within 4 meV, so r²SCAN then relaxed the other. Longer repeats and other packings weren't searched, so it needn't be the lowest form, and a real wire might reconstruct or break up. r²SCAN's relaxation has 0.1 eV of smearing, and k-points that span 40 Å or more. With those it also tried a start with parallel moments and one with mixed signs. The cell is 0.282 eV lower with moments, so it was relaxed again with them, and the other methods start from those. Each method's final run also started from larger moments, whose state is taken, with no further relaxation, if it's over 3 meV lower. r²SCAN was also searched again with its final run's settings, from parallel and mixed moments, and the lowest settled state is taken if it's over 3 meV lower, in that method alone and with no further relaxation. Another magnetic order may be lower still.", "tests": "Our sums gave free electrons' exact conductance within 1% in one, two and three dimensions, but they can miscount at a node or a small gap, usually upwards, unless the mesh there is very fine. Several metals' bulk conductances are within about 1% of those that a second code, our DFT code, gave by another method, and CoSi's and CuAl2's within 3%. A finer mesh moved most tested bulks' by at most about 1%. In six wires, of Cu, Ru, Mo, NiAl, CoSi and NbAs, a cutoff of 600 eV, 5 Å more vacuum or denser k-points in the self-consistent run moved r²SCAN's conductance by at most 1.3%, its excess energy by 0.2% and its work function by 0.09 eV (2%). Two other settings matter more. ", "lab_check": "The conductance hasn't been checked against measurements. The work functions missed our check, on 24 clean faces of ten elements, in films of 1.5 nm or more, against Derry, Kern and Worth's recommended values (as arXiv:1902.07811 quotes them). On average r²SCAN's were 0.28 eV (5.9%) off, PBEsol's 0.20 eV (4.2%) and RPBE's 0.41 eV (8.7%), mostly too low, where our mark was 5%. Their changes between faces were 38 to 43% off, against a mark of 35%, though about 89% had the right sign.", "doubts": ["Some of these results are doubtful; see the notes after them."], "results": {"r²SCAN": {"ballistic_conductance_along": {"[2-1-10]": {"in_quanta_of_2e2_over_h": 3.35, "per_area_of_the_cross_section_per_fOhm_m2": 1.73, "the_bulk's_per_fOhm_m2": 1.46, "over_the_bulk's": 1.18, "quanta_with_the_chemical_potential_shifted_by_eV": {"-0.2": 3.36, "-0.1": 3.42, "+0.1": 4.23, "+0.2": 4.51}, "percent_in_the_up_spin": 50, "conductivity_over_the_bulk's_if_all_states_had_one_lifetime": 1.08}}, "density_of_states_at_the_chemical_potential_per_eV_and_atom_of_the_conductor": 0.903, "the_bulk's_density_of_states": 0.771, "work_function_eV": 4.33, "excess_energy_eV_per_atom": 2.64, "excess_energy_per_nominal_surface_J_m2": 3.41, "moments_in_the_atoms'_spheres_muB": {"least": 0.62, "most": 1.26, "sum": 2.5}}, "PBEsol": {"lengths_scaled_by": 0.9942, "ballistic_conductance_along": {"[2-1-10]": {"in_quanta_of_2e2_over_h": 3.17, "per_area_of_the_cross_section_per_fOhm_m2": 1.65, "the_bulk's_per_fOhm_m2": 1.47, "over_the_bulk's": 1.13, "quanta_with_the_chemical_potential_shifted_by_eV": {"-0.2": 3.9, "-0.1": 2.93, "+0.1": 3.7, "+0.2": 5.03}, "percent_in_the_up_spin": 38, "conductivity_over_the_bulk's_if_all_states_had_one_lifetime": 0.603}}, "density_of_states_at_the_chemical_potential_per_eV_and_atom_of_the_conductor": 1.49, "the_bulk's_density_of_states": 0.777, "work_function_eV": 4.4, "excess_energy_eV_per_atom": 2.892, "excess_energy_per_nominal_surface_J_m2": 3.78, "moments_in_the_atoms'_spheres_muB": {"least": 0.54, "most": 0.77, "sum": 1.85}}, "RPBE": {"lengths_scaled_by": 1.0099, "ballistic_conductance_along": {"[2-1-10]": {"in_quanta_of_2e2_over_h": 3.41, "per_area_of_the_cross_section_per_fOhm_m2": 1.73, "the_bulk's_per_fOhm_m2": 1.43, "over_the_bulk's": 1.2, "quanta_with_the_chemical_potential_shifted_by_eV": {"-0.2": 2.64, "-0.1": 3.21, "+0.1": 4.27, "+0.2": 5.66}, "percent_in_the_up_spin": 44, "conductivity_over_the_bulk's_if_all_states_had_one_lifetime": 0.806}}, "density_of_states_at_the_chemical_potential_per_eV_and_atom_of_the_conductor": 1.25, "the_bulk's_density_of_states": 0.845, "work_function_eV": 4.15, "excess_energy_eV_per_atom": 2.329, "excess_energy_per_nominal_surface_J_m2": 2.95, "moments_in_the_atoms'_spheres_muB": {"least": 0.58, "most": 1.01, "sum": 2.17}}, "PBEsol+SOC": {"no_result": "It's magnetic in PBEsol, and we added spin–orbit coupling only where there are no moments."}}, "agreement_on_the_conductance_per_area": {"[2-1-10]": {"range_across_methods_as_percent_of_their_mean": 4, "it_is": "above the bulk's in every method"}}, "inside_the_wire": {"about": "In r²SCAN. The shares of the conductance along [2-1-10] weigh each state by its projections on the atoms' spheres, which favour d orbitals.", "a_bond_joins_atoms_of_the_ideal_cut_within_A": 3.17, "percent_of_the_bulk's_bonds_lost": 56, "mean_change_in_a_bond's_length_percent": -5.3, "widest_distance_across_between_nuclei_A": 2.3, "percent_of_atoms_that_lost_a_bond": 100, "percent_of_the_conductance_on_those": 100}, "structure_in_r²SCAN": {"repeat_A": [[2.7086, 0.0, 0.0]], "currents'_directions": {"[2-1-10]": [1.0, 0.0, 0.0]}, "atoms_A": [["Ru", 1.354, 2.358, 6.687], ["Ru", 1.354, 3.719, 4.779], ["Ru", 0.0, 4.424, 6.721]], "their_moments_muB": [0.64, 0.64, 1.26]}, "notes_on_the_results": {"doubts": ["It has moments in r²SCAN, unlike the bulk in these runs. r²SCAN tends to overestimate a metal's moments, so they may be too large or spurious."]}, "run_times": ["r²SCAN relaxation of a bulk crystal, in VASP, 2 runs (2 atoms): 24 to 67 s each on 16 vCPUs (AMD EPYC).", "r²SCAN bands of a bulk crystal, in VASP (2 atoms): 178 s on 16 vCPUs (AMD EPYC).", "PBEsol relaxation of a bulk crystal, in VASP, 2 runs (2 atoms): 9 to 29 s each on 16 vCPUs (AMD EPYC).", "PBEsol bands of a bulk crystal, in VASP (2 atoms): 74 s on 16 vCPUs (AMD EPYC).", "RPBE relaxation of a bulk crystal, in VASP, 2 runs (2 atoms): 18 to 44 s each on 16 vCPUs (AMD EPYC, Intel Xeon).", "RPBE bands of a bulk crystal, in VASP (2 atoms): 67 s on 16 vCPUs (AMD EPYC).", "PBEsol bands with spin–orbit coupling of a bulk crystal, in VASP (2 atoms): 340 s on 16 vCPUs (AMD EPYC).", "PBEsol relaxation of a wire, in VASP, 2 runs (3 atoms): 36 to 44 s each on 16 vCPUs (AMD EPYC).", "r²SCAN relaxation of a wire, in VASP, 2 runs (3 atoms): 72 to 181 s each on 16 vCPUs (AMD EPYC).", "r²SCAN single point of a wire, in VASP, 5 runs (3 atoms): 80 to 773 s each on 16 vCPUs (AMD EPYC, Intel Xeon).", "r²SCAN bands of a wire, in VASP (3 atoms): 330 s on 16 vCPUs (AMD EPYC).", "r²SCAN single point of a bulk crystal, in VASP (2 atoms): 160 s on 16 vCPUs (Intel Xeon).", "PBEsol bands of a wire, in VASP (3 atoms): 177 s on 16 vCPUs (Intel Xeon).", "PBEsol single point of a wire, in VASP (3 atoms): 40 s on 16 vCPUs (AMD EPYC).", "PBEsol single point of a bulk crystal, in VASP (2 atoms): 46 s on 16 vCPUs (Intel Xeon).", "RPBE bands of a wire, in VASP (3 atoms): 202 s on 16 vCPUs (Intel Xeon).", "RPBE single point of a wire, in VASP (3 atoms): 103 s on 16 vCPUs (AMD EPYC).", "RPBE single point of a bulk crystal, in VASP (2 atoms): 57 s on 16 vCPUs (Intel Xeon)."]}